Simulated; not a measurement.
{"formula": "SnSbTeSe2", "space_group": "P2_1/m", "property": "electric field gradients and quadrupole couplings", "method": {"name": "r²SCAN+rVV10", "program": "dft", "known_error": "In our tests on 74 crystals, 83 quadrupole couplings of various elements lay typically 10% from the measured ones, and within 25% four times in five, though small ones can be far off."}, "notes": ["The gradients are for atoms at rest. Vzz is the tensor's principal value of largest size. A coupling is the size of eQVzz/h, for the isotope's tabulated quadrupole moment Q (Stone, IAEA, INDC(NDS)-0833, 2021). A site's number counts its element's sites in the structure's order.", "Spin–orbit coupling is left out, which can move the gradients at and beside Sn, Sb and Te. In our tests it moved some heavy elements' by next to nothing, and Bi's in Bi₂Se₃ by over half."], "caution": "Some of these results are doubtful; see the notes after them.", "values": {"sites": {"Sn": {"Vzz_1e21_V_per_m2": -4.4, "asymmetry": 0.95}, "Sb": {"Vzz_1e21_V_per_m2": 2.13, "asymmetry": 0.16, "Vzz_axis": "at 89° to its shortest bond (to Se)", "isotope": "121Sb", "quadrupole_coupling_size_MHz": 27.9, "highest_NQR_line_MHz": 8.34}, "Te": {"Vzz_1e21_V_per_m2": 9.91, "asymmetry": 0.59}, "Se1": {"Vzz_1e21_V_per_m2": -9.96, "asymmetry": 0.77}, "Se2": {"Vzz_1e21_V_per_m2": -5.21, "asymmetry": 0.36}}}, "structure": {"cell": {"a": 7.103, "b": 3.989, "c": 11.396, "beta": 107.88}, "sites": [["Sn", "2e", 0.1341, 0.25, 0.1413], ["Sb", "2e", 0.2548, 0.25, 0.4929], ["Te", "2e", 0.0113, 0.25, 0.6845], ["Se", "2e", 0.506, 0.25, 0.352], ["Se", "2e", 0.7508, 0.25, 0.9853]], "relaxed_in": "r²SCAN+rVV10", "starting_structure": "a calculated one from the Alexandria database"}, "ground_state": {"method": "r²SCAN+rVV10", "program": "dft", "energy_above_hull_meV_per_atom": 74, "magnetic_order": "none"}, "notes_on_the_results": {"notes": ["By Löwdin's projections, Sb's p orbital along the axis of Vzz holds 0.86 electrons, and the two across it 0.88 each on average. These counts move charge from anions to cations, so they compare only between sites with like neighbours, and to about 0.03 electron. In our tests an imbalance of under 0.2 electron followed the gradient poorly.", "At Sn, Te, Se1 and Se2, a coarser mesh of k-points may change the gradient by up to a quarter, or by 0.04 × 10²¹ V/m² where it is small.", "Where the asymmetry is near 1, Vzz's sign and axis say little."]}, "run_times": {"this_property": ["r²SCAN+rVV10 single point with electric field gradients, 2 runs (10 atoms): 23 s (594 k-points) and 57 s (1,320 k-points) on 16 vCPUs (AMD EPYC).", "r²SCAN+rVV10 single point (10 atoms, 336 k-points): 27 s on 16 vCPUs (AMD EPYC).", "Together these used 29 vCPU-minutes."]}}